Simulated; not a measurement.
{"formula": "Pt4Ge3Si", "space_group": "Pm", "property": "plasma frequency and Fermi velocity", "method": {"name": "r²SCAN", "program": "The DFT code and BoltzTraP2 26.3.1", "known_error": "In our tests on 28 metals, its plasma frequencies missed the measured ones by 13% in the median and were mostly too high, most of all in the magnets Fe and FeSn, at 1.7 and 2.6 times the measured."}, "notes": ["BoltzTraP2 interpolated the bands from 440 irreducible k-points. The sums over the Fermi surface are at 300 K, without spin–orbit coupling. The plasma frequency is Drude's, unscreened. All electrons are taken to have one mean free path λ, which isn't calculated. Correlations that make electrons heavier are left out."], "structure": {"cell": {"a": 5.742, "b": 3.679, "c": 6.094, "beta": 90.15}, "sites": [["Pt", "1a", 0, 0, 0], ["Pt", "1a", 0.4855, 0, 0.1043], ["Pt", "1b", 0.006, 0.5, 0.6256], ["Pt", "1b", 0.4973, 0.5, 0.5052], ["Ge", "1a", 0.1807, 0, 0.3962], ["Ge", "1a", 0.6826, 0, 0.7236], ["Ge", "1b", 0.8098, 0.5, 0.2227], ["Si", "1b", 0.3112, 0.5, 0.8932]], "relaxed_in": "r²SCAN", "starting_structure": "a calculated one from the Open Quantum Materials Database"}, "values": {"plasma_frequency_eV": 4.4, "rms_fermi_velocity_1e5_m_per_s": 7.16, "resistivity_times_mean_free_path_1e-16_ohm_m2": 19.3, "lowest_plasma_frequency_eV": 4.04, "highest_plasma_frequency_eV": 4.65, "resistivity_times_mean_free_path_along_best_axis_1e-16_ohm_m2": 17.7, "resistivity_times_mean_free_path_along_worst_axis_1e-16_ohm_m2": 23.0}, "ground_state": {"method": "r²SCAN", "program": "dft", "energy_above_hull_meV_per_atom": 22, "magnetic_order": "none"}, "notes_on_the_results": {"notes": ["The plasma frequency is 4.65 eV along b, 4.47 at 10° from a and 4.04 at 10° from the normal to the ab plane, with a root mean square of 4.40. On their own k-mesh, these sums have 0.23 states per eV and atom at the Fermi level.", "The resistivity times λ is 17.7 × 10⁻¹⁶ Ω m² along b, 18.1 at 9° from a and 23.0 at 9° from the normal to the ab plane, with a harmonic mean of 19.3."]}, "run_times": {"this_property": ["r²SCAN single point with band energies, 3 runs (8 atoms, 350 k-points): from 13 s (bands at 168 k-points) to 19 s (bands at 320 k-points) on 16 vCPUs (AMD EPYC), summing to 49 s.", "BoltzTraP2, band interpolation and Boltzmann transport, 2 runs (8 atoms, 4 bands): 9 s (168 irreducible k-points) and 9 s (440 irreducible k-points) on 4 vCPUs (AMD EPYC).", "Together these used 14 vCPU-minutes."]}}